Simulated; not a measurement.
{"formula": "C8H10O5", "space_group": "P2_1", "property": "spin–orbit splittings at the band edges", "method": {"name": "r²SCAN with spin–orbit coupling", "program": "dft", "known_error": "In our tests on 11 semiconductors with no atom heavier than tellurium, r²SCAN's split-off energies were typically 5% under the measured ones (in Carrier and Wei, arXiv:cond-mat/0403409), while its gaps are usually too narrow, and its spin splittings have had only one test against measurement (Sakano et al., arXiv:1205.3005)."}, "notes": ["The bands, and so the gap, were made self-consistent with spin–orbit coupling, with no atom moved.", "Coordinates of k are in the reciprocal axes of the conventional cell.", "The remaining notes are on the crystal's structure and ground state.", "In a crystal of molecules, the gap in r²SCAN+rVV10 was typically 35 to 45% narrower than by G₀W₀ in our tests."], "values": {"r²SCAN_gap_without_the_coupling_eV": 3.88, "r²SCAN_gap_with_the_coupling_eV": 3.88, "valence_top_at": "near k = (0.5, 0.37, 0)", "conduction_bottom_at": "zone-boundary point k = (0, 0, 0.5)", "valence_spin_splitting_meV": 3, "conduction_spin_splitting_meV": 0, "conduction_spin_splitting_coefficient_α_eV_Å": "under 0.05"}, "structure": {"cell": {"a": 8.519, "b": 4.444, "c": 10.851, "beta": 112.73}, "sites": [["C", "2a", 0.0001, 0, 0.1738], ["C", "2a", 0.0128, 0.5883, 0.6971], ["C", "2a", 0.1573, 0.4268, 0.9393], ["C", "2a", 0.1514, 0.4172, 0.6701], ["C", "2a", 0.3164, 0.416, 0.9165], ["C", "2a", 0.3147, 0.4047, 0.7925], ["C", "2a", 0.4047, 0.5354, 0.3449], ["C", "2a", 0.4759, 0.3312, 0.7775], ["H", "2a", 0.0465, 0.8275, 0.7076], ["H", "2a", 0.1041, 0.0996, 0.1538], ["H", "2a", 0.1062, 0.1867, 0.641], ["H", "2a", 0.1514, 0.8892, 0.4683], ["H", "2a", 0.1639, 0.4726, 0.039], ["H", "2a", 0.1823, 0.3819, 0.503], ["H", "2a", 0.3397, 0.3762, 0.2651], ["H", "2a", 0.3192, 0.7184, 0.3442], ["H", "2a", 0.4357, 0.3961, 1.0021], ["H", "2a", 0.4521, 0.4203, 0.4407], ["O", "2a", 0.0346, 0.1937, 0.8684], ["O", "2a", 0.1484, 0.0648, 0.4125], ["O", "2a", 0.1749, 0.5522, 0.5592], ["O", "2a", 0.3828, 0.9073, 0.1465], ["O", "2a", 0.4467, 0.1515, 0.6715]], "relaxed_in": "r²SCAN+rVV10", "starting_structure": "a measured one from the Crystallography Open Database"}, "ground_state": {"method": "r²SCAN+rVV10", "program": "dft", "energy_above_hull_meV_per_atom": 297, "magnetic_order": "none"}, "notes_on_the_results": {"notes": ["Without the coupling, neither edge is a threefold level that lies clear of the other bands, so no split-off energy is given.", "Spins at the valence edge: the band's two branches lie 3.1 meV apart. The edge lies 0.177 Å⁻¹ from the zone-boundary point k = (0.5, 0.5, 0), where time reversal makes them meet, and 25 meV higher than the band there. That is more than the splitting, so the edge has been moved by something else, and no linear coefficient describes it.", "Spins at the conduction edge: the band's two branches lie within 1 meV of each other. Near the zone-boundary point k = (0, 0, 0.5) they have no splitting that is linear in k, or one with a coefficient under 0.05 eV Å.", "The remaining notes are on the crystal's structure and ground state.", "Its volume ends 6% smaller than in the measured structure from which it began. The calculation leaves out thermal and zero-point expansion."]}, "run_times": {"this_property": ["r²SCAN single point, 2 runs (46 atoms): 8 s (32 k-points) and 16 s (120 k-points) on 16 vCPUs (AMD EPYC).", "r²SCAN single point with band energies, 3 runs (46 atoms, 32 k-points): from 10 s (bands at 15 k-points) to 17 s (bands at 73 k-points) on 16 vCPUs (AMD EPYC), summing to 38 s.", "r²SCAN+SOC single point with band energies (46 atoms, 32 k-points, with a search for the band edges over many further k-points): 87 s on 16 vCPUs (AMD EPYC).", "Together these used 40 vCPU-minutes."]}}